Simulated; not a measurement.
{"formula": "C7H14O2Cl2", "space_group": "P1", "property": "infrared spectrum", "method": {"name": "r²SCAN+rVV10, from the harmonic vibrations at Γ and the Born charges, with the response to a field in r²SCAN", "program": "dft", "known_error": "In our tests of r²SCAN on 200 measured infrared and Raman lines of 41 crystals, half of the frequencies were within 1.6% and nine in ten within 7%, soft ones worst, but no intensity was compared with a measurement."}, "notes": ["By symmetry, the optical modes are 72A, seen in both Raman and infrared spectra.", "Only a few kinds of bond are examined in naming a mode's motion, so it may also stretch others.", "The lines are at their harmonic, transverse frequencies. Stability away from Γ wasn't calculated. Intensities are areas, averaged over directions and for a mole of the formula as it's written. A relative one has the largest as 100. Only the main shares of the kinetic energy are given.", "Harmonic stretches of bonds to H lie several per cent above the real ones.", "The remaining notes are on the crystal's structure and ground state.", "In a crystal of molecules, the gap in r²SCAN+rVV10 was typically 35 to 45% narrower than by G₀W₀ in our tests."], "structure": {"cell": {"a": 4.953, "b": 5.116, "c": 9.353, "alpha": 84.75, "beta": 81.39, "gamma": 84.91}, "sites": [["C", "1a", 0, 0, 0], ["C", "1a", -0.004, 0.752, 0.9241], ["C", "1a", 0.0878, 0.7878, 0.7621], ["C", "1a", 0.1437, 0.5294, 0.6904], ["C", "1a", 0.2196, 0.5711, 0.5265], ["C", "1a", 0.3085, 0.3187, 0.454], ["C", "1a", 0.342, 0.3577, 0.2903], ["H", "1a", 0.0409, 0.662, 0.4788], ["H", "1a", 0.1164, 0.5907, 0.9754], ["H", "1a", 0.1701, 0.1652, 0.4932], ["H", "1a", 0.1476, 0.4491, 0.2597], ["H", "1a", 0.2056, 0.0693, 0.9702], ["H", "1a", 0.2761, 0.8911, 0.7451], ["H", "1a", 0.2469, 0.0423, 0.2108], ["H", "1a", 0.3109, 0.4132, 0.7367], ["H", "1a", 0.3823, 0.7063, 0.4981], ["H", "1a", 0.5003, 0.4937, 0.2515], ["H", "1a", 0.758, 0.0028, 0.1871], ["H", "1a", 0.8515, 0.1516, 0.9621], ["H", "1a", 0.9326, 0.9163, 0.7125], ["H", "1a", 0.9628, 0.4159, 0.7148], ["O", "1a", 0.4159, 0.1198, 0.2228], ["O", "1a", 0.9524, 0.9555, 0.1534], ["Cl", "1a", 0.636, 0.1802, 0.5067], ["Cl", "1a", 0.6484, 0.6466, 0.9581]], "relaxed_in": "r²SCAN+rVV10", "starting_structure": "a measured one from the Crystallography Open Database"}, "values": {"infrared_active_lines": 72, "strongest_line_cm-1": 3296, "its_intensity_km_per_mol": 2044, "total_intensity_km_per_mol": 4956, "highest_polar_longitudinal_frequency_cm-1": 3441, "lines": [{"frequency_cm-1": 53, "symmetry": "A", "relative_intensity": 0, "raman_active": true, "kinetic_energy": "Cl 53%, O 21%, C 19%", "motion": "bends C₇H₁₄O₂Cl₂ groups"}, {"frequency_cm-1": 64, "symmetry": "A", "relative_intensity": 0, "raman_active": true, "kinetic_energy": "O 38%, Cl 34%, C 22%", "motion": "bends C₇H₁₄O₂Cl₂ groups"}, {"frequency_cm-1": 75, "symmetry": "A", "relative_intensity": 0, "raman_active": true, "kinetic_energy": "Cl 41%, C 30%, O 21%", "motion": "bends C₇H₁₄O₂Cl₂ groups"}, {"frequency_cm-1": 89, "symmetry": "A", "relative_intensity": 0, "raman_active": true, "kinetic_energy": "Cl 33%, C 30%, O 25%", "motion": "turns C₇H₁₄O₂Cl₂ groups"}, {"frequency_cm-1": 93, "symmetry": "A", "relative_intensity": 0, "raman_active": true, "kinetic_energy": "Cl 44%, C 32%, O 16%", "motion": "bends C₇H₁₄O₂Cl₂ groups"}, {"frequency_cm-1": 117, "symmetry": "A", "relative_intensity": 0, "raman_active": true, "kinetic_energy": "Cl 45%, O 23%, C 22%", "motion": "bends C₇H₁₄O₂Cl₂ groups"}, {"frequency_cm-1": 140, "symmetry": "A", "relative_intensity": 0, "raman_active": true, "kinetic_energy": "Cl 41%, C 38%, H 17%", "motion": "bends C₇H₁₄O₂Cl₂ groups"}, {"frequency_cm-1": 148, "symmetry": "A", "relative_intensity": 0, "raman_active": true, "kinetic_energy": "H 44%, C 40%", "motion": "bends C₇H₁₄O₂Cl₂ groups"}, {"frequency_cm-1": 174, "symmetry": "A", "relative_intensity": 0, "raman_active": true, "kinetic_energy": "O 26%, H 25%, Cl 25%", "motion": "bends C₇H₁₄O₂Cl₂ groups"}, {"frequency_cm-1": 202, "symmetry": "A", "relative_intensity": 0, "raman_active": true, "kinetic_energy": "C 38%, O 29%, Cl 20%", "motion": "bends C₇H₁₄O₂Cl₂ groups"}, {"frequency_cm-1": 228, "symmetry": "A", "relative_intensity": 0, "raman_active": true, "kinetic_energy": "C 49%, H 31%", "motion": "bends C₇H₁₄O₂Cl₂ groups"}, {"frequency_cm-1": 264, "symmetry": "A", "relative_intensity": 0, "raman_active": true, "kinetic_energy": "C 42%, H 26%, Cl 20%", "motion": "bends C₇H₁₄O₂Cl₂ groups"}, {"frequency_cm-1": 283, "symmetry": "A", "relative_intensity": 0, "raman_active": true, "kinetic_energy": "O 39%, C 38%", "motion": "bends C₇H₁₄O₂Cl₂ groups"}, {"frequency_cm-1": 335, "symmetry": "A", "relative_intensity": 0, "raman_active": true, "kinetic_energy": "C 41%, H 24%, O 20%", "motion": "bends C₇H₁₄O₂Cl₂ groups"}, {"frequency_cm-1": 346, "symmetry": "A", "relative_intensity": 1, "raman_active": true, "kinetic_energy": "O 78%, H 15%", "motion": "bends C₇H₁₄O₂Cl₂ groups"}, {"frequency_cm-1": 377, "symmetry": "A", "relative_intensity": 0, "raman_active": true, "kinetic_energy": "C 42%, H 28%, Cl 26%", "motion": "bends C₇H₁₄O₂Cl₂ groups"}, {"frequency_cm-1": 416, "symmetry": "A", "relative_intensity": 1, "raman_active": true, "kinetic_energy": "C 53%, H 30%", "motion": "bends C₇H₁₄O₂Cl₂ groups"}, {"frequency_cm-1": 464, "symmetry": "A", "relative_intensity": 0, "raman_active": true, "kinetic_energy": "C 57%, O 24%, H 17%", "motion": "bends C₇H₁₄O₂Cl₂ groups"}, {"frequency_cm-1": 512, "symmetry": "A", "relative_intensity": 1, "raman_active": true, "kinetic_energy": "C 64%, H 24%", "motion": "bends C₇H₁₄O₂Cl₂ groups"}, {"frequency_cm-1": 578, "symmetry": "A", "relative_intensity": 1, "raman_active": true, "kinetic_energy": "C 58%, H 23%", "motion": "bends C₇H₁₄O₂Cl₂ groups"}, {"frequency_cm-1": 597, "symmetry": "A", "relative_intensity": 4, "raman_active": true, "kinetic_energy": "C 58%, H 21%, Cl 19%", "motion": "stretches C–Cl"}, {"frequency_cm-1": 609, "symmetry": "A", "relative_intensity": 3, "raman_active": true, "kinetic_energy": "C 58%, H 21%, Cl 20%", "motion": "stretches C–Cl"}, {"frequency_cm-1": 728, "symmetry": "A", "relative_intensity": 10, "raman_active": true, "kinetic_energy": "H 94%", "motion": "bends C₇H₁₄O₂Cl₂ groups"}, {"frequency_cm-1": 750, "symmetry": "A", "relative_intensity": 2, "raman_active": true, "kinetic_energy": "H 87%", "motion": "bends C₇H₁₄O₂Cl₂ groups"}, {"frequency_cm-1": 780, "symmetry": "A", "relative_intensity": 5, "raman_active": true, "kinetic_energy": "H 96%", "motion": "bends C₇H₁₄O₂Cl₂ groups"}, {"frequency_cm-1": 842, "symmetry": "A", "relative_intensity": 0, "raman_active": true, "kinetic_energy": "H 70%, C 29%", "motion": "bends C₇H₁₄O₂Cl₂ groups"}, {"frequency_cm-1": 942, "symmetry": "A", "relative_intensity": 1, "raman_active": true, "kinetic_energy": "H 61%, C 38%", "motion": "bends C₇H₁₄O₂Cl₂ groups"}, {"frequency_cm-1": 967, "symmetry": "A", "relative_intensity": 0, "raman_active": true, "kinetic_energy": "C 52%, H 46%", "motion": "bends C₇H₁₄O₂Cl₂ groups"}, {"frequency_cm-1": 999, "symmetry": "A", "relative_intensity": 1, "raman_active": true, "kinetic_energy": "C 66%, H 25%"}, {"frequency_cm-1": 1012, "symmetry": "A", "relative_intensity": 4, "raman_active": true, "kinetic_energy": "C 70%, H 28%", "motion": "stretches C–C"}, {"frequency_cm-1": 1039, "symmetry": "A", "relative_intensity": 6, "raman_active": true, "kinetic_energy": "C 61%, O 24%"}, {"frequency_cm-1": 1061, "symmetry": "A", "relative_intensity": 1, "raman_active": true, "kinetic_energy": "C 57%, H 37%"}, {"frequency_cm-1": 1069, "symmetry": "A", "relative_intensity": 0, "raman_active": true, "kinetic_energy": "C 59%, H 38%"}, {"frequency_cm-1": 1083, "symmetry": "A", "relative_intensity": 2, "raman_active": true, "kinetic_energy": "C 56%, O 22%, H 21%"}, {"frequency_cm-1": 1091, "symmetry": "A", "relative_intensity": 8, "raman_active": true, "kinetic_energy": "C 62%, H 23%, O 15%"}, {"frequency_cm-1": 1112, "symmetry": "A", "relative_intensity": 0, "raman_active": true, "kinetic_energy": "C 58%, H 41%", "motion": "bends C₇H₁₄O₂Cl₂ groups"}, {"frequency_cm-1": 1122, "symmetry": "A", "relative_intensity": 0, "raman_active": true, "kinetic_energy": "C 77%, H 23%", "motion": "stretches C–C"}, {"frequency_cm-1": 1169, "symmetry": "A", "relative_intensity": 0, "raman_active": true, "kinetic_energy": "H 79%, C 21%", "motion": "bends C₇H₁₄O₂Cl₂ groups"}, {"frequency_cm-1": 1210, "symmetry": "A", "relative_intensity": 0, "raman_active": true, "kinetic_energy": "H 87%", "motion": "bends C₇H₁₄O₂Cl₂ groups"}, {"frequency_cm-1": 1228, "symmetry": "A", "relative_intensity": 1, "raman_active": true, "kinetic_energy": "H 83%, C 16%", "motion": "bends C₇H₁₄O₂Cl₂ groups"}, {"frequency_cm-1": 1235, "symmetry": "A", "relative_intensity": 1, "raman_active": true, "kinetic_energy": "H 85%", "motion": "bends C₇H₁₄O₂Cl₂ groups"}, {"frequency_cm-1": 1278, "symmetry": "A", "relative_intensity": 0, "raman_active": true, "kinetic_energy": "H 81%, C 18%", "motion": "bends C₇H₁₄O₂Cl₂ groups"}, {"frequency_cm-1": 1285, "symmetry": "A", "relative_intensity": 0, "raman_active": true, "kinetic_energy": "H 84%, C 16%", "motion": "bends C₇H₁₄O₂Cl₂ groups"}, {"frequency_cm-1": 1310, "symmetry": "A", "relative_intensity": 1, "raman_active": true, "kinetic_energy": "H 89%", "motion": "bends C₇H₁₄O₂Cl₂ groups"}, {"frequency_cm-1": 1326, "symmetry": "A", "relative_intensity": 0, "raman_active": true, "kinetic_energy": "H 77%, C 22%", "motion": "bends C₇H₁₄O₂Cl₂ groups"}, {"frequency_cm-1": 1334, "symmetry": "A", "relative_intensity": 1, "raman_active": true, "kinetic_energy": "H 88%", "motion": "bends C₇H₁₄O₂Cl₂ groups"}, {"frequency_cm-1": 1341, "symmetry": "A", "relative_intensity": 0, "raman_active": true, "kinetic_energy": "H 90%", "motion": "bends C₇H₁₄O₂Cl₂ groups"}, {"frequency_cm-1": 1386, "symmetry": "A", "relative_intensity": 0, "raman_active": true, "kinetic_energy": "H 63%, C 36%", "motion": "bends C₇H₁₄O₂Cl₂ groups"}, {"frequency_cm-1": 1396, "symmetry": "A", "relative_intensity": 0, "raman_active": true, "kinetic_energy": "H 59%, C 41%", "motion": "bends C₇H₁₄O₂Cl₂ groups"}, {"frequency_cm-1": 1406, "symmetry": "A", "relative_intensity": 1, "raman_active": true, "kinetic_energy": "H 75%, C 25%", "motion": "bends C₇H₁₄O₂Cl₂ groups"}, {"frequency_cm-1": 1411, "symmetry": "A", "relative_intensity": 1, "raman_active": true, "kinetic_energy": "H 76%, C 24%", "motion": "bends C₇H₁₄O₂Cl₂ groups"}, {"frequency_cm-1": 1436, "symmetry": "A", "relative_intensity": 2, "raman_active": true, "kinetic_energy": "H 85%", "motion": "bends C₇H₁₄O₂Cl₂ groups"}, {"frequency_cm-1": 1454, "symmetry": "A", "relative_intensity": 0, "raman_active": true, "kinetic_energy": "H 89%", "motion": "bends C₇H₁₄O₂Cl₂ groups"}, {"frequency_cm-1": 1462, "symmetry": "A", "relative_intensity": 0, "raman_active": true, "kinetic_energy": "H 93%", "motion": "bends C₇H₁₄O₂Cl₂ groups"}, {"frequency_cm-1": 1463, "symmetry": "A", "relative_intensity": 0, "raman_active": true, "kinetic_energy": "H 91%", "motion": "bends C₇H₁₄O₂Cl₂ groups"}, {"frequency_cm-1": 1478, "symmetry": "A", "relative_intensity": 3, "raman_active": true, "kinetic_energy": "H 93%", "motion": "bends C₇H₁₄O₂Cl₂ groups"}, {"frequency_cm-1": 1486, "symmetry": "A", "relative_intensity": 1, "raman_active": true, "kinetic_energy": "H 92%", "motion": "bends C₇H₁₄O₂Cl₂ groups"}, {"frequency_cm-1": 1493, "symmetry": "A", "relative_intensity": 2, "raman_active": true, "kinetic_energy": "H 92%", "motion": "bends C₇H₁₄O₂Cl₂ groups"}, {"frequency_cm-1": 2987, "symmetry": "A", "relative_intensity": 0, "raman_active": true, "kinetic_energy": "H 94%", "motion": "stretches C–H symmetrically"}, {"frequency_cm-1": 2994, "symmetry": "A", "relative_intensity": 1, "raman_active": true, "kinetic_energy": "H 94%", "motion": "stretches C–H symmetrically"}, {"frequency_cm-1": 3000, "symmetry": "A", "relative_intensity": 2, "raman_active": true, "kinetic_energy": "H 95%", "motion": "stretches C–H symmetrically"}, {"frequency_cm-1": 3007, "symmetry": "A", "relative_intensity": 1, "raman_active": true, "kinetic_energy": "H 95%", "motion": "stretches C–H symmetrically"}, {"frequency_cm-1": 3010, "symmetry": "A", "relative_intensity": 4, "raman_active": true, "kinetic_energy": "H 95%", "motion": "stretches C–H symmetrically"}, {"frequency_cm-1": 3035, "symmetry": "A", "relative_intensity": 0, "raman_active": true, "kinetic_energy": "H 91%", "motion": "stretches C–H antisymmetrically"}, {"frequency_cm-1": 3047, "symmetry": "A", "relative_intensity": 0, "raman_active": true, "kinetic_energy": "H 91%", "motion": "stretches C–H antisymmetrically"}, {"frequency_cm-1": 3057, "symmetry": "A", "relative_intensity": 0, "raman_active": true, "kinetic_energy": "H 92%", "motion": "stretches C–H"}, {"frequency_cm-1": 3065, "symmetry": "A", "relative_intensity": 0, "raman_active": true, "kinetic_energy": "H 91%", "motion": "stretches C–H antisymmetrically"}, {"frequency_cm-1": 3065, "symmetry": "A", "relative_intensity": 0, "raman_active": true, "kinetic_energy": "H 91%", "motion": "stretches C–H antisymmetrically"}, {"frequency_cm-1": 3078, "symmetry": "A", "relative_intensity": 2, "raman_active": true, "kinetic_energy": "H 91%", "motion": "stretches C–H antisymmetrically"}, {"frequency_cm-1": 3094, "symmetry": "A", "relative_intensity": 2, "raman_active": true, "kinetic_energy": "H 92%", "motion": "stretches C–H"}, {"frequency_cm-1": 3296, "symmetry": "A", "relative_intensity": 100, "raman_active": true, "kinetic_energy": "H 94%", "motion": "stretches O–H"}, {"frequency_cm-1": 3428, "symmetry": "A", "relative_intensity": 50, "raman_active": true, "kinetic_energy": "H 94%", "motion": "stretches O–H"}]}, "ground_state": {"method": "r²SCAN+rVV10", "program": "dft", "energy_above_hull_meV_per_atom": 132, "magnetic_order": "none"}, "notes_on_the_results": {"notes": ["The Born charges, as means over directions and each element's atoms, are 0.31 for C, 0.08 for H, −1.10 for O and −0.58 for Cl. A line's dipole needn't follow from the mean Born charges, since their principal values run from −0.13 to 1.37 for C, from −0.18 to 1.25 for H, from −1.62 to −0.65 for O and from −1.12 to −0.28 for Cl.", "The remaining notes are on the crystal's structure and ground state.", "Its volume ends 5% smaller than in the measured structure from which it began. The calculation leaves out thermal and zero-point expansion."]}, "run_times": {"this_property": ["r²SCAN+rVV10 finite-difference Γ-point phonons with their ground state (25 atoms, 40 k-points): 7.3 min on 16 vCPUs (Intel Xeon).", "r²SCAN DFPT permittivity and Born charges with their ground state (25 atoms, 40 k-points, further k-points of its own for the field's response): 24 s on 16 vCPUs (Intel Xeon).", "Together these used 2.0 vCPU-hours."]}}